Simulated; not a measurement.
{"series": "Ions by the loss of L from AuClL (L neutral), in the gas", "what_changes": "the ligand L", "about": "These values are gathered from the members' own records, and the series may have further members that aren't given here. A pair of members is compared in the methods that have both. The methods disagree on it if two put it in opposite orders, each by more than any stated margin, and it's otherwise too close to tell if one is within that margin. Signs are counted likewise. A percentage is null where the mean size is within the margin. Agreement between methods doesn't show that they're right.", "quantities": [{"quantity": "the threshold at 0 K of dissociative ionisation, in eV", "methods_and_checks": ["A threshold is the least energy that an electron has to bring for the parts at rest, with no barrier or resonance calculated, and a negative one means that the step gives out energy. Single points in PySCF, in a triple-zeta basis with diffuse functions (quadruple zeta for CCSD(T)), on ωB97X-D3(BJ) structures, with a shared spin–orbit shift and, unless the value is vertical, zero-point energy. A member may never have been made. Each ion has the lowest form that any start reached. Other isomers weren't searched for, and may lie lower. The check that follows covers only the members that are marked as within it. On 16 measured thresholds of dissociative ionisation (of halomethanes, three hydrides and three carbonyls), ωB97M-V is off by a mean of 0.25 eV (2.1%), which passes the limit of 3% that was set beforehand, as do its trends."], "members": [{"member": "e⁻ + AuCl(C2H4) → AuCl⁺ + C2H4 + 2 e⁻ (L = C2H4, ethylene)", "ωB97M-V": 12.28, "PBE0-D3(BJ)": 12.44, "r²SCAN-D4": 12.62, "B2GP-PLYP-D3(BJ)": 12.57, "CCSD(T)": 12.46}, {"member": "e⁻ + AuCl(CO) → AuCl⁺ + CO + 2 e⁻ (L = CO, carbonyl)", "ωB97M-V": 12.43, "PBE0-D3(BJ)": 12.73, "r²SCAN-D4": 13.0, "B2GP-PLYP-D3(BJ)": 12.81, "CCSD(T)": 12.66}, {"member": "e⁻ + AuCl(N2) → AuCl⁺ + N2 + 2 e⁻ (L = N2, dinitrogen)", "ωB97M-V": 11.38, "PBE0-D3(BJ)": 11.56, "r²SCAN-D4": 11.76, "B2GP-PLYP-D3(BJ)": 11.67, "CCSD(T)": 11.57}, {"member": "e⁻ + AuCl(CNMe) → AuCl⁺ + CNMe + 2 e⁻ (L = CNMe, methyl isocyanide)", "ωB97M-V": 12.96, "PBE0-D3(BJ)": 13.21, "r²SCAN-D4": 13.42, "B2GP-PLYP-D3(BJ)": 13.36, "CCSD(T)": 13.21}, {"member": "e⁻ + AuCl(PF3) → AuCl⁺ + PF3 + 2 e⁻ (L = PF3, trifluorophosphine)", "ωB97M-V": 12.47, "PBE0-D3(BJ)": 12.67, "r²SCAN-D4": 12.92, "B2GP-PLYP-D3(BJ)": 12.85, "CCSD(T)": 12.76}, {"member": "e⁻ + AuCl(PH3) → AuCl⁺ + PH3 + 2 e⁻ (L = PH3, phosphine)", "ωB97M-V": 12.54, "PBE0-D3(BJ)": 12.71, "r²SCAN-D4": 12.87, "B2GP-PLYP-D3(BJ)": 12.91, "CCSD(T)": 12.79}, {"member": "e⁻ + AuCl(PMe3) → AuCl⁺ + PMe3 + 2 e⁻ (L = PMe3, trimethylphosphine)", "ωB97M-V": 13.26, "PBE0-D3(BJ)": 13.45, "r²SCAN-D4": 13.62, "B2GP-PLYP-D3(BJ)": 13.69, "CCSD(T)": 13.52}, {"member": "e⁻ + AuCl(NH3) → AuCl⁺ + NH3 + 2 e⁻ (L = NH3, ammine)", "ωB97M-V": 12.18, "PBE0-D3(BJ)": 12.26, "r²SCAN-D4": 12.36, "B2GP-PLYP-D3(BJ)": 12.42, "CCSD(T)": 12.39}], "agreement": {"margin": 0.05, "all methods": {"on_each_member's_sign": {"agree": 8, "disagree": 0}, "on_each_pair's_order": {"agree": 25, "disagree": 2, "too_close_to_tell": 1}}, "PBE0-D3(BJ) against ωB97M-V": {"on_each_member's_sign": {"agree": 8, "disagree": 0}, "on_each_pair's_order": {"agree": 25, "disagree": 0, "too_close_to_tell": 3}, "mean_difference": 0.191, "mean_absolute_difference_as_percent_of_the_mean_size": 1.5, "mean_absolute_difference_in_changes_between_members_as_percent_of_their_mean_size": 11.7}, "r²SCAN-D4 against ωB97M-V": {"on_each_member's_sign": {"agree": 8, "disagree": 0}, "on_each_pair's_order": {"agree": 25, "disagree": 1, "too_close_to_tell": 2}, "mean_difference": 0.384, "mean_absolute_difference_as_percent_of_the_mean_size": 3.1, "mean_absolute_difference_in_changes_between_members_as_percent_of_their_mean_size": 20.9}, "B2GP-PLYP-D3(BJ) against ωB97M-V": {"on_each_member's_sign": {"agree": 8, "disagree": 0}, "on_each_pair's_order": {"agree": 27, "disagree": 0, "too_close_to_tell": 1}, "mean_difference": 0.347, "mean_absolute_difference_as_percent_of_the_mean_size": 2.8, "mean_absolute_difference_in_changes_between_members_as_percent_of_their_mean_size": 12.1}, "CCSD(T) against ωB97M-V": {"on_each_member's_sign": {"agree": 8, "disagree": 0}, "on_each_pair's_order": {"agree": 26, "disagree": 0, "too_close_to_tell": 2}, "mean_difference": 0.233, "mean_absolute_difference_as_percent_of_the_mean_size": 1.9, "mean_absolute_difference_in_changes_between_members_as_percent_of_their_mean_size": 7.0}}}, {"quantity": "the threshold at 0 K of dissociative attachment, with the electron on what remains, in eV", "methods_and_checks": ["A threshold is the least energy that an electron has to bring for the parts at rest, with no barrier or resonance calculated, and a negative one means that the step gives out energy. Single points in PySCF, in a triple-zeta basis with diffuse functions (quadruple zeta for CCSD(T)), on ωB97X-D3(BJ) structures, with a shared spin–orbit shift and, unless the value is vertical, zero-point energy. A member may never have been made. Each ion has the lowest form that any start reached. Other isomers weren't searched for, and may lie lower. Thresholds of attachment aren't checked against measurements."], "members": [{"member": "e⁻ + AuCl(C2H4) → AuCl⁻ + C2H4 (L = C2H4, ethylene)", "ωB97M-V": -0.02, "PBE0-D3(BJ)": 0.06, "r²SCAN-D4": 0.07, "B2GP-PLYP-D3(BJ)": 0.06, "CCSD(T)": -0.08}, {"member": "e⁻ + AuCl(CO) → AuCl⁻ + CO (L = CO, carbonyl)", "ωB97M-V": 0.13, "PBE0-D3(BJ)": 0.35, "r²SCAN-D4": 0.45, "B2GP-PLYP-D3(BJ)": 0.3, "CCSD(T)": 0.12}, {"member": "e⁻ + AuCl(N2) → AuCl⁻ + N2 (L = N2, dinitrogen)", "ωB97M-V": -0.92, "PBE0-D3(BJ)": -0.82, "r²SCAN-D4": -0.79, "B2GP-PLYP-D3(BJ)": -0.84, "CCSD(T)": -0.96}, {"member": "e⁻ + AuCl(CNMe) → AuCl⁻ + CNMe (L = CNMe, methyl isocyanide)", "ωB97M-V": 0.66, "PBE0-D3(BJ)": 0.83, "r²SCAN-D4": 0.87, "B2GP-PLYP-D3(BJ)": 0.84, "CCSD(T)": 0.67}, {"member": "e⁻ + AuCl(PF3) → AuCl⁻ + PF3 (L = PF3, trifluorophosphine)", "ωB97M-V": 0.17, "PBE0-D3(BJ)": 0.29, "r²SCAN-D4": 0.37, "B2GP-PLYP-D3(BJ)": 0.33, "CCSD(T)": 0.22}, {"member": "e⁻ + AuCl(PH3) → AuCl⁻ + PH3 (L = PH3, phosphine)", "ωB97M-V": 0.24, "PBE0-D3(BJ)": 0.33, "r²SCAN-D4": 0.32, "B2GP-PLYP-D3(BJ)": 0.39, "CCSD(T)": 0.25}, {"member": "e⁻ + AuCl(PMe3) → AuCl⁻ + PMe3 (L = PMe3, trimethylphosphine)", "ωB97M-V": 0.96, "PBE0-D3(BJ)": 1.07, "r²SCAN-D4": 1.07, "B2GP-PLYP-D3(BJ)": 1.17, "CCSD(T)": 0.98}, {"member": "e⁻ + AuCl(NH3) → AuCl⁻ + NH3 (L = NH3, ammine)", "ωB97M-V": -0.11, "PBE0-D3(BJ)": -0.13, "r²SCAN-D4": -0.19, "B2GP-PLYP-D3(BJ)": -0.1, "CCSD(T)": -0.15}], "agreement": {"margin": 0.05, "all methods": {"on_each_member's_sign": {"agree": 7, "disagree": 1}, "on_each_pair's_order": {"agree": 25, "disagree": 2, "too_close_to_tell": 1}}, "PBE0-D3(BJ) against ωB97M-V": {"on_each_member's_sign": {"agree": 7, "disagree": 0, "too_close_to_tell": 1}, "on_each_pair's_order": {"agree": 25, "disagree": 0, "too_close_to_tell": 3}, "mean_difference": 0.109, "mean_absolute_difference_as_percent_of_the_mean_size": 28.3, "mean_absolute_difference_in_changes_between_members_as_percent_of_their_mean_size": 12.5}, "r²SCAN-D4 against ωB97M-V": {"on_each_member's_sign": {"agree": 7, "disagree": 0, "too_close_to_tell": 1}, "on_each_pair's_order": {"agree": 25, "disagree": 1, "too_close_to_tell": 2}, "mean_difference": 0.133, "mean_absolute_difference_as_percent_of_the_mean_size": 38.0, "mean_absolute_difference_in_changes_between_members_as_percent_of_their_mean_size": 21.3}, "B2GP-PLYP-D3(BJ) against ωB97M-V": {"on_each_member's_sign": {"agree": 7, "disagree": 0, "too_close_to_tell": 1}, "on_each_pair's_order": {"agree": 27, "disagree": 0, "too_close_to_tell": 1}, "mean_difference": 0.13, "mean_absolute_difference_as_percent_of_the_mean_size": 32.4, "mean_absolute_difference_in_changes_between_members_as_percent_of_their_mean_size": 12.2}, "CCSD(T) against ωB97M-V": {"on_each_member's_sign": {"agree": 7, "disagree": 0, "too_close_to_tell": 1}, "on_each_pair's_order": {"agree": 26, "disagree": 0, "too_close_to_tell": 2}, "mean_difference": -0.0075, "mean_absolute_difference_as_percent_of_the_mean_size": 7.5, "mean_absolute_difference_in_changes_between_members_as_percent_of_their_mean_size": 7.0}}}, {"quantity": "the threshold at 0 K of dissociative attachment, with the electron on what is lost, in eV", "methods_and_checks": ["A threshold is the least energy that an electron has to bring for the parts at rest, with no barrier or resonance calculated, and a negative one means that the step gives out energy. Single points in PySCF, in a triple-zeta basis with diffuse functions (quadruple zeta for CCSD(T)), on ωB97X-D3(BJ) structures, with a shared spin–orbit shift and, unless the value is vertical, zero-point energy. A member may never have been made. Each ion has the lowest form that any start reached. Other isomers weren't searched for, and may lie lower. Thresholds of attachment aren't checked against measurements."], "members": [{"member": "e⁻ + AuCl(CNMe) → AuCl + CNMe⁻ (as loosely held pieces) (L = CNMe, methyl isocyanide)", "note": "CNMe⁻ has 1 stretched or broken N–C bond (3.40 Å). Without the long bond, its pieces are CN (Hirshfeld charge -0.92) and CH3 (Hirshfeld charge -0.08). So this value isn't comparable with an intact ion's.", "ωB97M-V": 2.91, "PBE0-D3(BJ)": 3.26, "r²SCAN-D4": 3.24, "B2GP-PLYP-D3(BJ)": 3.15, "CCSD(T)": 2.98}, {"member": "e⁻ + AuCl(PF3) → AuCl + PF3⁻ (L = PF3, trifluorophosphine)", "ωB97M-V": 2.55, "PBE0-D3(BJ)": 2.61, "r²SCAN-D4": 2.82, "B2GP-PLYP-D3(BJ)": 2.81, "CCSD(T)": 2.81}], "agreement": {"margin": 0.05, "all methods": {"on_each_member's_sign": {"agree": 2, "disagree": 0}, "on_each_pair's_order": {"agree": 1, "disagree": 0}}, "PBE0-D3(BJ) against ωB97M-V": {"on_each_member's_sign": {"agree": 2, "disagree": 0}, "on_each_pair's_order": {"agree": 1, "disagree": 0}, "mean_difference": 0.205, "mean_absolute_difference_as_percent_of_the_mean_size": 7.5, "mean_absolute_difference_in_changes_between_members_as_percent_of_their_mean_size": 80.6}, "r²SCAN-D4 against ωB97M-V": {"on_each_member's_sign": {"agree": 2, "disagree": 0}, "on_each_pair's_order": {"agree": 1, "disagree": 0}, "mean_difference": 0.3, "mean_absolute_difference_as_percent_of_the_mean_size": 11.0, "mean_absolute_difference_in_changes_between_members_as_percent_of_their_mean_size": 16.7}, "B2GP-PLYP-D3(BJ) against ωB97M-V": {"on_each_member's_sign": {"agree": 2, "disagree": 0}, "on_each_pair's_order": {"agree": 1, "disagree": 0}, "mean_difference": 0.25, "mean_absolute_difference_as_percent_of_the_mean_size": 9.2, "mean_absolute_difference_in_changes_between_members_as_percent_of_their_mean_size": 5.6}, "CCSD(T) against ωB97M-V": {"on_each_member's_sign": {"agree": 2, "disagree": 0}, "on_each_pair's_order": {"agree": 1, "disagree": 0}, "mean_difference": 0.165, "mean_absolute_difference_as_percent_of_the_mean_size": 6.0, "mean_absolute_difference_in_changes_between_members_as_percent_of_their_mean_size": 52.8}}}]}